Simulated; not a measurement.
{"material": "P6/mmm AlB₂(0001) on P2₁/m HfTe₃(001)", "family": "joints between two conductors", "design": {"substrate": "HfTe3", "film": "AlB2", "fit": 1}, "method": "One abrupt interface between two stoichiometric slabs in vacuum, at 0 K, with the film strained to the substrate. Indices are on the axes of each space group's standard setting. Each crystal was relaxed beforehand in r²SCAN+rVV10 in VASP. The learned potential PET-MAD ranked its faces and endings, and with D3 chose the arrangement, and but for magnetic metals and some other magnets set the film's thinning and inner displacements and each slab's far face, which DFT holds as they are. r²SCAN+rVV10 in our DFT code (PAW, 480 eV, dipole correction) relaxed up to 6 Å on each side of the interface, and the same atoms of each slab alone, for up to three pairs of endings. The values are those of the pair with the highest work of separation less the cost of its two cuts, which is the potential's less what the bare slabs gain in DFT.", "check_against_measurements": {"summary": "The works were compared with published values for 30 pairs. The 6 pairs of solid elements, whose values rest on estimated surface energies, were 0.27 J/m² off (root mean square), but the 24 of a metal on a carbide, nitride or boride, mostly measured as liquid drops and then raised by 28% (the median by which the solid metals' calculated surface energies exceed their liquids' measured surface tensions), were 1.3 J/m² too high on average, and their differences hardly beat predicting none (1.15 against 1.26 J/m²). The work functions of 41 faces, nearly all of elements, were 0.31 eV off, and 0.11 eV too low on average. Works between other compounds, and the distance, are unchecked. About a fifth of the library was added after this comparison: most of its magnets, ordered alloys and semimetals, every crystal of over 24 atoms, and those with Pr, Nd or a noble gas.", "properties": {"work of separation": {"bar": "missed, with an error in a change of 1.18 J/m², against a bar of 0.45 and 1.44 for predicting no change", "least_change_taken_as_resolved": "1.45 J/m²"}, "contact potential": {"bar": "missed, with an error in a change of 0.41 eV, against a bar of 0.30 and 0.82 for predicting no change", "least_change_taken_as_resolved": "0.45 eV"}}}, "warnings": ["Nothing tests how far the two crystals would react in time, or whether this interface could be grown. Other faces, endings or oxygen contents can give very different values."], "substrate": {"formula": "HfTe3", "space_group": "P2_1/m", "lattice_lengths_A": [5.902, 3.93, 10.174], "face": "(001)", "cells_in_the_ending": 1, "outer_planes_before_relaxing": "Te₂, Hf at 1.7 Å, Te at 2.8 Å", "on_the_relaxed_bare_face": "each element's outermost atom lies at a depth of 0.0 Å for Te and 1.7 Å for Hf", "bare_work_function_eV": 4.87}, "film": {"formula": "AlB2", "space_group": "P6/mmm", "lattice_lengths_A": [2.988, 2.988, 3.265], "face": "(0001)", "cells_in_the_ending": 1, "outer_planes_before_relaxing": "B₂, Al at 1.6 Å", "on_the_relaxed_bare_face": "each element's outermost atom lies at a depth of 0.0 Å for B and 1.5 Å for Al", "note": "The lattice lengths are the unstrained crystal's, and the bare levels the strained film's.", "bare_work_function_eV": 6.03}, "fit": "12 cells of AlB₂(0001) on 4 of HfTe₃(001), with [11-20] along [100], in 92.8 Å² and 208 atoms; the film is strained by +1.2% and −1.3% in the plane and +0.3% along its normal", "values": {"work_of_separation_J_per_m2": 0.44, "shortest_distance_across_A": 3.36, "contact_potential_eV": 1.16}, "standard_errors": {}, "definitions": {"work_of_separation_J_per_m2": "The energy to part the interface into two relaxed slabs, with the film still strained.", "shortest_distance_across_A": "The shortest distance between an atom of the substrate and one of the film.", "contact_potential_eV": "The film's work function less the substrate's, on the bare faces that join."}, "search": ["the learned potential PET-MAD, with D3's dispersion, relaxed 32 placings of 2 pairs of endings, and has a work of separation of 0.40 J/m² for this one", "HfTe₃ ends, before relaxing and in one cell of its face, in Te₂, Hf at 1.7 Å, Te at 2.8 Å", "AlB₂ ends, before relaxing and in one cell of its face, in B₂, Al at 1.6 Å"], "other_endings": ["in the same DFT with AlB₂ ending in Al, B₂ at 1.6 Å, which ranks 0.04 J/m² behind: contact potential −0.25 eV and work of separation 0.42 J/m², with a bare work function of 4.62 eV for AlB₂ and Al–Te nearest across (its joined cell's furthest atom, of Te, moved 0.26 Å)"], "bonding": "shortest distance across 3.36 Å (B–Te, the film's atom first); contacts within 1.17 times their covalent radii and 0.7 Å of both atoms' shortest: none", "structure": {"cell_A": [[0.0, 5.902, 0.0], [-15.721, 0.0, 0.0], [0.0, 0.0, 44.8]], "symbols": "Te Te Hf Te Te Hf Te Te Te Te Hf Te Te Hf Te Te Te Te Hf Te Te Hf Te Te Te Te Hf Te Te Hf Te Te Te Te Hf Te Te Hf Te Te Te Te Hf Te Te Hf Te Te Te Te Hf Te Te Hf Te Te Te Te Hf Te Te Hf Te Te Al B B Al B B Al B B Al B B Al B B Al B B Al B B Al B B Al B B Al B B Al B B Al B B Al B B Al B B Al B B Al B B Al B B Al B B Al B B Al B B Al B B Al B B Al B B Al B B Al B B Al B B Al B B Al B B Al B B Al B B Al B B Al B B Al B B Al B B Al B B Al B B Al B B Al B B Al B B Al B B Al B B Al B B Al B B Al B B Al B B Al B B Al B B Al B B", "substrate_atoms": 64, "positions_from_the_learned_potential_A": [[-10.8, 0.89, 6.6], [-10.81, 3.73, 6.63], [-8.84, 2.3, 8.28], [-8.84, 5.26, 9.44], [-10.81, 2.3, 10.47], [-10.81, 5.26, 11.62], [-8.84, 3.84, 13.26], [-8.84, 0.75, 13.32], [-10.81, 2.32, 16.66], [-10.81, 5.14, 16.71], [-8.84, 3.72, 18.36], [-8.84, 0.77, 19.5], [-10.81, 3.71, 20.55], [-10.81, 0.77, 21.69], [-8.84, 5.26, 23.37], [-8.84, 2.16, 23.39], [-6.87, 0.89, 6.6], [-6.88, 3.73, 6.63], [-4.91, 2.3, 8.28], [-4.91, 5.26, 9.44], [-6.88, 2.3, 10.47], [-6.88, 5.26, 11.62], [-4.91, 3.84, 13.26], [-4.91, 0.75, 13.32], [-6.88, 2.32, 16.66], [-6.88, 5.14, 16.71], [-4.91, 3.72, 18.36], [-4.92, 0.77, 19.5], [-6.88, 3.71, 20.55], [-6.88, 0.77, 21.69], [-4.92, 5.26, 23.35], [-4.91, 2.16, 23.37], [-2.94, 0.89, 6.6], [-2.95, 3.73, 6.63], [-0.98, 2.3, 8.28], [-0.98, 5.26, 9.44], [-2.95, 2.3, 10.47], [-2.95, 5.26, 11.62], [-0.98, 3.84, 13.26], [-0.98, 0.75, 13.32], [-2.95, 2.32, 16.66], [-2.95, 5.14, 16.71], [-0.98, 3.72, 18.36], [-0.99, 0.77, 19.49], [-2.95, 3.71, 20.55], [-2.95, 0.77, 21.69], [-0.98, 5.26, 23.34], [-0.98, 2.16, 23.36], [-14.73, 0.89, 6.6], [-14.74, 3.73, 6.63], [-12.77, 2.3, 8.28], [-12.77, 5.26, 9.44], [-14.74, 2.3, 10.47], [-14.74, 5.26, 11.62], [-12.77, 3.84, 13.26], [-12.77, 0.75, 13.32], [-14.74, 2.32, 16.66], [-14.74, 5.14, 16.71], [-12.77, 3.72, 18.36], [-12.77, 0.77, 19.5], [-14.74, 3.71, 20.54], [-14.74, 0.77, 21.68], [-12.78, 5.26, 23.34], [-12.78, 2.16, 23.36], [-12.28, 5.17, 38.2], [-14.03, 5.16, 36.42], [-13.15, 3.69, 36.42], [-12.29, 5.16, 34.82], [-14.03, 5.16, 33.2], [-13.16, 3.69, 33.2], [-12.28, 5.16, 31.56], [-14.02, 5.16, 29.96], [-13.15, 3.69, 29.96], [-12.28, 5.17, 28.22], [-14.02, 5.17, 26.72], [-13.15, 3.69, 26.72], [-14.9, 0.74, 38.2], [-0.93, 0.74, 36.42], [-0.05, 5.16, 36.42], [-14.91, 0.74, 34.82], [-0.93, 0.74, 33.2], [-0.05, 5.16, 33.2], [-14.9, 0.74, 31.56], [-0.92, 0.73, 29.96], [-0.05, 5.16, 29.96], [-14.9, 0.74, 28.23], [-0.92, 0.74, 26.73], [-0.04, 5.17, 26.71], [-12.28, 2.22, 38.2], [-14.03, 2.21, 36.42], [-13.15, 0.74, 36.42], [-12.29, 2.21, 34.82], [-14.03, 2.21, 33.2], [-13.16, 0.74, 33.2], [-12.28, 2.21, 31.56], [-14.02, 2.21, 29.96], [-13.15, 0.73, 29.96], [-12.28, 2.22, 28.22], [-14.02, 2.22, 26.72], [-13.15, 0.74, 26.72], [-14.9, 3.69, 38.2], [-0.93, 3.69, 36.42], [-0.05, 2.21, 36.42], [-14.91, 3.69, 34.82], [-0.93, 3.69, 33.2], [-0.05, 2.21, 33.2], [-14.9, 3.69, 31.56], [-0.92, 3.68, 29.96], [-0.05, 2.21, 29.96], [-14.9, 3.69, 28.23], [-0.92, 3.69, 26.72], [-0.04, 2.22, 26.71], [-1.8, 5.17, 38.2], [-3.55, 5.16, 36.42], [-2.67, 3.69, 36.42], [-1.81, 5.16, 34.82], [-3.55, 5.16, 33.2], [-2.67, 3.69, 33.2], [-1.8, 5.16, 31.56], [-3.54, 5.16, 29.95], [-2.66, 3.69, 29.96], [-1.8, 5.17, 28.22], [-3.53, 5.17, 26.71], [-2.66, 3.69, 26.71], [-4.42, 0.74, 38.2], [-6.17, 0.74, 36.42], [-5.29, 5.16, 36.42], [-4.43, 0.74, 34.82], [-6.17, 0.74, 33.2], [-5.29, 5.16, 33.2], [-4.42, 0.74, 31.56], [-6.16, 0.74, 29.96], [-5.29, 5.16, 29.95], [-4.42, 0.74, 28.21], [-6.17, 0.74, 26.72], [-5.28, 5.17, 26.68], [-1.8, 2.22, 38.2], [-3.55, 2.21, 36.42], [-2.67, 0.74, 36.42], [-1.81, 2.21, 34.82], [-3.55, 2.21, 33.2], [-2.67, 0.74, 33.2], [-1.8, 2.21, 31.56], [-3.54, 2.21, 29.95], [-2.67, 0.73, 29.96], [-1.8, 2.22, 28.22], [-3.53, 2.22, 26.71], [-2.66, 0.74, 26.72], [-4.42, 3.69, 38.2], [-6.17, 3.69, 36.42], [-5.29, 2.21, 36.42], [-4.43, 3.69, 34.82], [-6.17, 3.69, 33.2], [-5.29, 2.21, 33.2], [-4.42, 3.69, 31.56], [-6.16, 3.68, 29.96], [-5.28, 2.21, 29.95], [-4.42, 3.69, 28.21], [-6.17, 3.7, 26.71], [-5.29, 2.22, 26.69], [-7.04, 5.17, 38.2], [-8.79, 5.16, 36.42], [-7.91, 3.69, 36.42], [-7.05, 5.16, 34.82], [-8.79, 5.16, 33.2], [-7.91, 3.69, 33.2], [-7.04, 5.16, 31.56], [-8.78, 5.16, 29.95], [-7.9, 3.69, 29.96], [-7.04, 5.17, 28.22], [-8.78, 5.17, 26.69], [-7.9, 3.7, 26.72], [-9.66, 0.74, 38.2], [-11.41, 0.74, 36.42], [-10.53, 5.16, 36.42], [-9.67, 0.74, 34.82], [-11.41, 0.74, 33.2], [-10.53, 5.16, 33.2], [-9.66, 0.74, 31.56], [-11.4, 0.73, 29.96], [-10.53, 5.16, 29.96], [-9.65, 0.74, 28.21], [-11.4, 0.74, 26.71], [-10.53, 5.17, 26.71], [-7.04, 2.22, 38.2], [-8.79, 2.21, 36.42], [-7.91, 0.74, 36.42], [-7.05, 2.21, 34.82], [-8.79, 2.21, 33.2], [-7.91, 0.74, 33.2], [-7.04, 2.21, 31.56], [-8.78, 2.21, 29.95], [-7.9, 0.73, 29.96], [-7.04, 2.22, 28.22], [-8.78, 2.22, 26.69], [-7.9, 0.74, 26.73], [-9.66, 3.69, 38.2], [-11.41, 3.69, 36.42], [-10.53, 2.21, 36.42], [-9.67, 3.69, 34.82], [-11.41, 3.69, 33.2], [-10.53, 2.21, 33.2], [-9.66, 3.69, 31.56], [-11.4, 3.69, 29.96], [-10.52, 2.21, 29.96], [-9.66, 3.69, 28.21], [-11.4, 3.7, 26.7], [-10.53, 2.22, 26.71]], "relaxed_positions_A": [[-10.8, 0.89, 6.6], [-10.81, 3.73, 6.63], [-8.84, 2.3, 8.28], [-8.84, 5.26, 9.44], [-10.81, 2.3, 10.47], [-10.81, 5.26, 11.62], [-8.84, 3.84, 13.26], [-8.84, 0.75, 13.32], [-10.81, 2.32, 16.66], [-10.81, 5.14, 16.71], [-8.84, 3.72, 18.36], [-8.84, 0.77, 19.5], [-10.81, 3.71, 20.53], [-10.81, 0.77, 21.67], [-8.85, 5.28, 23.36], [-8.85, 2.15, 23.37], [-6.87, 0.89, 6.6], [-6.88, 3.73, 6.63], [-4.91, 2.3, 8.28], [-4.91, 5.26, 9.44], [-6.88, 2.3, 10.47], [-6.88, 5.26, 11.62], [-4.91, 3.84, 13.26], [-4.91, 0.75, 13.32], [-6.88, 2.32, 16.66], [-6.88, 5.14, 16.71], [-4.91, 3.72, 18.36], [-4.92, 0.77, 19.5], [-6.88, 3.71, 20.54], [-6.88, 0.77, 21.68], [-4.91, 5.28, 23.37], [-4.91, 2.15, 23.37], [-2.94, 0.89, 6.6], [-2.95, 3.73, 6.63], [-0.98, 2.3, 8.28], [-0.98, 5.26, 9.44], [-2.95, 2.3, 10.47], [-2.95, 5.26, 11.62], [-0.98, 3.84, 13.26], [-0.98, 0.75, 13.32], [-2.95, 2.32, 16.66], [-2.95, 5.14, 16.71], [-0.98, 3.72, 18.36], [-0.98, 0.77, 19.49], [-2.95, 3.71, 20.53], [-2.94, 0.77, 21.67], [-0.98, 5.28, 23.35], [-0.98, 2.15, 23.36], [-14.73, 0.89, 6.6], [-14.74, 3.73, 6.63], [-12.77, 2.3, 8.28], [-12.77, 5.26, 9.44], [-14.74, 2.3, 10.47], [-14.74, 5.26, 11.62], [-12.77, 3.84, 13.26], [-12.77, 0.75, 13.32], [-14.74, 2.32, 16.66], [-14.74, 5.14, 16.71], [-12.77, 3.72, 18.36], [-12.77, 0.77, 19.49], [-14.74, 3.71, 20.53], [-14.74, 0.77, 21.67], [-12.78, 5.28, 23.35], [-12.78, 2.15, 23.36], [-12.27, 5.17, 38.2], [-14.02, 5.16, 36.42], [-13.15, 3.69, 36.42], [-12.28, 5.17, 34.82], [-14.03, 5.17, 33.2], [-13.15, 3.69, 33.2], [-12.28, 5.17, 31.56], [-14.02, 5.17, 29.97], [-13.15, 3.69, 29.97], [-12.27, 5.17, 28.21], [-14.02, 5.17, 26.74], [-13.15, 3.69, 26.75], [-14.89, 0.74, 38.2], [-0.92, 0.74, 36.42], [-0.04, 5.17, 36.42], [-14.9, 0.74, 34.82], [-0.93, 0.74, 33.2], [-0.05, 5.17, 33.2], [-14.9, 0.74, 31.56], [-0.92, 0.74, 29.97], [-0.05, 5.17, 29.97], [-14.89, 0.74, 28.21], [-0.92, 0.74, 26.76], [-0.05, 5.17, 26.74], [-12.27, 2.22, 38.2], [-14.02, 2.21, 36.42], [-13.15, 0.74, 36.42], [-12.28, 2.22, 34.82], [-14.03, 2.21, 33.2], [-13.15, 0.74, 33.2], [-12.28, 2.21, 31.56], [-14.02, 2.21, 29.97], [-13.15, 0.74, 29.97], [-12.27, 2.22, 28.21], [-14.02, 2.22, 26.74], [-13.15, 0.74, 26.75], [-14.89, 3.69, 38.2], [-0.92, 3.69, 36.42], [-0.04, 2.21, 36.42], [-14.9, 3.69, 34.82], [-0.93, 3.69, 33.2], [-0.05, 2.22, 33.2], [-14.9, 3.69, 31.56], [-0.92, 3.69, 29.97], [-0.05, 2.21, 29.97], [-14.89, 3.69, 28.21], [-0.92, 3.69, 26.75], [-0.05, 2.22, 26.74], [-1.79, 5.17, 38.2], [-3.54, 5.16, 36.42], [-2.66, 3.69, 36.42], [-1.8, 5.17, 34.82], [-3.55, 5.17, 33.2], [-2.67, 3.69, 33.2], [-1.8, 5.17, 31.56], [-3.54, 5.17, 29.96], [-2.67, 3.69, 29.97], [-1.8, 5.17, 28.21], [-3.53, 5.17, 26.73], [-2.66, 3.69, 26.74], [-4.41, 0.74, 38.2], [-6.16, 0.74, 36.42], [-5.28, 5.17, 36.42], [-4.42, 0.74, 34.82], [-6.17, 0.74, 33.2], [-5.29, 5.17, 33.2], [-4.42, 0.74, 31.56], [-6.17, 0.74, 29.97], [-5.29, 5.17, 29.96], [-4.41, 0.74, 28.2], [-6.16, 0.74, 26.75], [-5.29, 5.17, 26.73], [-1.79, 2.22, 38.2], [-3.54, 2.21, 36.42], [-2.66, 0.74, 36.42], [-1.8, 2.22, 34.82], [-3.55, 2.21, 33.2], [-2.67, 0.74, 33.2], [-1.8, 2.21, 31.56], [-3.54, 2.21, 29.96], [-2.67, 0.74, 29.97], [-1.79, 2.22, 28.21], [-3.53, 2.22, 26.73], [-2.66, 0.74, 26.74], [-4.41, 3.69, 38.2], [-6.16, 3.69, 36.42], [-5.28, 2.21, 36.42], [-4.42, 3.69, 34.82], [-6.17, 3.69, 33.2], [-5.29, 2.22, 33.2], [-4.42, 3.69, 31.56], [-6.17, 3.69, 29.97], [-5.29, 2.21, 29.96], [-4.41, 3.69, 28.2], [-6.16, 3.69, 26.75], [-5.29, 2.22, 26.73], [-7.03, 5.17, 38.2], [-8.78, 5.16, 36.42], [-7.91, 3.69, 36.42], [-7.04, 5.17, 34.82], [-8.79, 5.17, 33.2], [-7.91, 3.69, 33.2], [-7.04, 5.17, 31.56], [-8.78, 5.17, 29.96], [-7.91, 3.69, 29.97], [-7.03, 5.17, 28.22], [-8.78, 5.17, 26.74], [-7.9, 3.69, 26.75], [-9.65, 0.74, 38.2], [-11.4, 0.74, 36.42], [-10.53, 5.17, 36.42], [-9.66, 0.74, 34.82], [-11.41, 0.74, 33.2], [-10.53, 5.17, 33.2], [-9.66, 0.74, 31.56], [-11.4, 0.74, 29.97], [-10.53, 5.17, 29.96], [-9.66, 0.74, 28.2], [-11.4, 0.74, 26.74], [-10.53, 5.17, 26.73], [-7.03, 2.22, 38.2], [-8.78, 2.21, 36.42], [-7.91, 0.74, 36.42], [-7.04, 2.22, 34.82], [-8.79, 2.21, 33.2], [-7.91, 0.74, 33.2], [-7.04, 2.21, 31.56], [-8.78, 2.21, 29.96], [-7.91, 0.74, 29.97], [-7.03, 2.22, 28.22], [-8.78, 2.22, 26.74], [-7.9, 0.74, 26.76], [-9.65, 3.69, 38.2], [-11.4, 3.69, 36.42], [-10.53, 2.21, 36.42], [-9.66, 3.69, 34.82], [-11.41, 3.69, 33.2], [-10.53, 2.22, 33.2], [-9.66, 3.69, 31.56], [-11.4, 3.69, 29.97], [-10.53, 2.21, 29.96], [-9.66, 3.69, 28.2], [-11.4, 3.69, 26.74], [-10.53, 2.22, 26.73]], "largest_force_eV_per_A": 0.038}, "run_times": ["structure search with the learned potential PET-MAD and D3 (208 atoms): 506 s on 16 vCPUs (AMD EPYC).", "r²SCAN+rVV10 relaxation of a slab in our DFT code, 5 runs (64 to 208 atoms): 81 to 808 s each on 16 vCPUs (AMD EPYC, Intel Xeon).", "r²SCAN+rVV10 single point of a slab in our DFT code, 5 runs (64 to 208 atoms): 38 to 400 s each on 16 vCPUs (AMD EPYC)."]}